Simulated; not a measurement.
{"formula": "HoRu2Si2", "space_group": "I4/mmm", "property": "relaxed structure and formation energy", "method": {"name": "r²SCAN", "program": "our DFT code", "known_error": "On compounds of trivalent lanthanides with 4f in the core in our tests, it missed measured volumes by 1.5% and five formation enthalpies by 0.1 eV per atom on average. Its competing phases and elements may have used one too. Put on one zero, their energies agreed within 0.13 meV per atom in nine of ten, but about one magnetic run in fifty ended in another state."}, "notes": ["A learned potential took the relaxation's first steps, and DFT finished it. No distortion of lower symmetry was looked for, except any that an order of spins or orbitals brings, so the crystal may be unstable against one.", "The hull is built from a list of measured and predicted phases of these elements, in the same method. Most of those were relaxed by a learned potential and then loosely by DFT, which in a few left the potential's cell as it was.", "The states at the Fermi level are averaged over about 0.1 eV.", "The formation energy is relative to hcp Ho (taken without spin, though weak 5d moments would lower it by about 20 meV per atom), hcp Ru and diamond Si.", "Our list of phases has no other structure of this formula, so none was compared.", "Ho is calculated as trivalent, with its 4f electrons held in the core, so their moment and levels are left out. Its PAW file is pslibrary's, regenerated with an added f projector that was set by agreement with VASP.", "Holding 4f in the core leaves false steps in formation energy from one lanthanide to the next. The energy above the hull mostly cancels these steps. A frozen 4f shell overstates the lanthanides' contraction. In our r²SCAN tests against measured cells, insulators' volumes were typically 2% too large with Pr or Nd and 1 to 2% too small with Dy to Tm, against 0.5% too large with Y, La or Lu."], "values": {"formation_energy_eV_per_atom": -0.977, "energy_above_hull_meV_per_atom": 0, "band_gap_eV": 0.0, "states_at_fermi_level_per_eV_per_atom": 0.42, "unenhanced_sommerfeld_coefficient_mJ_per_K2_per_mol_of_atoms": 0.98, "density_g_per_cm3": 8.58, "volume_Å3_per_atom": 16.37, "magnetic_order_without_4f_moments": "none", "dimensions_of_bonding": 3, "is_polar": false, "nearest_neighbours_Å": {"Ru–Si": 2.36, "Ho–Ru": 3.15}, "neighbours": {"Ho": "8 Ru at 3.15 Å and 8 Si at 3.19 Å [2 more Si at 3.49 Å]", "Ru": "4 Si at 2.36 Å, 4 Ru at 2.94 Å and 4 Ho at 3.15 Å", "Si": "4 Ru at 2.36 Å, 1 Si at 2.51 Å and 4 Ho at 3.19 Å [1 more Ho at 3.49 Å]"}, "lowest_mixture_of_other_formulas": [{"formula": "HoRuSi", "space_group": "Pnma", "share_of_atoms": 0.6, "formation_energy_eV_per_atom": -0.907, "structure_is_from": "the Materials Project"}, {"formula": "RuSi", "space_group": "P2_13", "share_of_atoms": 0.4, "formation_energy_eV_per_atom": -0.66, "structure_is_from": "the Materials Project"}], "energy_above_that_mixture_meV_per_atom": -168}, "measured": ["Measured at an unlisted temperature: a = 4.148 Å and c = 9.516 Å (Hiebl et al., Journal of Magnetism and Magnetic Materials 37, 287, 1983; COD 1538184). The relaxed volume is the same. In the measured cell, the relaxed fractional coordinates put every atom within 0.01 Å of its measured place.", "The measured magnetic order of its Ho atoms is antiferromagnetic, with k = (0.206, 0, 0), at 3 K, by neutron diffraction, on a single crystal (Shigeoka et al., Journal of the Physical Society of Japan, 2001). The calculation holds the 4f electrons of Ho in the core, and so leaves out their moments.", "The measured Néel temperature of its Ho atoms is 18.6 K, by magnetic measurements, on a single crystal (quoted by Shigeoka et al., Journal of the Physical Society of Japan, 2001). The calculation holds the 4f electrons of Ho in the core, and so leaves out their moments.", "The measured direction of the moments of its Ho atoms is along c, at 3 K, by neutron diffraction, on a single crystal (Shigeoka et al., Journal of the Physical Society of Japan, 2001). The calculation holds the 4f electrons of Ho in the core, and so leaves out their moments.", "A real order can be non-collinear, or repeat over a longer distance than any of the few arrangements that are calculated.", "Measured: volume 16.37 Å³/atom (diffraction)."], "structure": {"cell": {"a": 4.156, "c": 9.481}, "sites": [["Ho", "2a", 0, 0, 0], ["Ru", "4d", 0, 0.5, 0.25], ["Si", "4e", 0, 0, 0.3679]], "relaxed_in": "r²SCAN", "before_relaxation": {"source": "a measured one from the Crystallography Open Database", "space_group": "I4/mmm", "cell": {"a": 4.148, "c": 9.516}, "sites": [["Ho", "2a", 0, 0, 0], ["Ru", "4d", 0, 0.5, 0.25], ["Si", "4e", 0, 0, 0.369]]}}, "notes_on_the_results": {"notes": ["The relaxed crystal is itself among the listed phases, one from the Materials Project, and the Materials Project or the COD lists a sample in its space group.", "No lower state came from starting with parallel or opposed spins."]}, "run_times": {"relaxation_and_ground_state": ["Our DFT code, r²SCAN single point, 13 runs: from 5 s (5 atoms, 400 k-points, light settings) to 16 s (10 atoms, 216 k-points, spin-polarised, light settings) on 4 vCPUs (AMD EPYC), summing to 1.9 min.", "Our DFT code, r²SCAN relaxation, 2 runs (5 atoms): 12 s (512 k-points, 5 steps) and 14 s (1,152 k-points, 4 steps) on 4 vCPUs (AMD EPYC).", "Our DFT code, r²SCAN single point with band energies (5 atoms, 600 k-points, bands at 284 k-points): 16 s on 4 vCPUs (AMD EPYC).", "Together these used 10 vCPU-minutes."]}}